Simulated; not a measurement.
{"formula": "Ca2Zr3O8", "space_group": "C2/m", "property": "point defect", "of": {"defect": "O vacancy", "site": ["O", "4i", 0.3968, 0, 0.5687]}, "method": {"name": "HSE06 supercell at one k-point, with the atoms held where r²SCAN left them after a search in PBEsol, and corrected for its size", "program": "VASP 6.6.1, with our DFT code for the band gap and the permittivities, and pydefect 0.10.1 for the correction", "known_error": "Seven anion vacancies' levels were 0.5 eV from measured ones on average."}, "notes": ["The remaining notes are on the crystal's structure and ground state.", "The gap in r²SCAN is typically 20 to 30% too narrow, by our tests."], "caution": "Some of these results are doubtful; see the notes after them.", "values": {"host_band_gap_eV": 5.39, "stable_charges": [2, 1, 0], "further_charges_may_be_stable": true, "transition_levels": [{"charges": "+2/+1", "above_valence_band_eV": 3.6, "below_conduction_band_eV": 1.79}, {"charges": "+1/0", "above_valence_band_eV": 4.47, "below_conduction_band_eV": 0.93}]}, "structure": {"cell": {"a": 11.301, "b": 6.514, "c": 5.422, "beta": 111.2}, "sites": [["Ca", "4i", 0.2799, 0, 0.849], ["Zr", "2a", 0, 0, 0], ["Zr", "4h", 0, 0.2639, 0.5], ["O", "4i", 0.1017, 0, 0.4138], ["O", "4i", 0.3968, 0, 0.5687], ["O", "8j", 0.1109, 0.2185, 0.8974]], "relaxed_in": "r²SCAN", "starting_structure": "a calculated one from the Open Quantum Materials Database"}, "ground_state": {"method": "r²SCAN", "program": "our DFT code", "energy_above_hull_meV_per_atom": 59, "magnetic_order": "none"}, "notes_on_the_results": {"notes": ["Charges from +2 to 0 were calculated, in a supercell of 65 atoms whose images lie 9.7 Å apart. There, at one mean-value k-point, away from Γ, VASP relaxed eight defect structures with PBEsol, and then, with r²SCAN, the best at each charge that the defect held. A relaxation stops, often at its first step in the second functional, once it is predicted to gain under 4 meV more in the first or 8 meV in the second, and that gain is counted. One that runs out of steps may have up to 50 meV left. The size correction (after Kumagai and Oba) uses a static permittivity of 10.7 to 19.2 by axis. Of three sites it is on the one that is lowest at a charge of +2, by 0.03 and 0.23 eV in PBEsol. Its other charges were started only there, and on another site its levels may differ.", "VASP then ran HSE06 on three of the defect's structures and on the perfect cell, with the atoms held. Those are the states that were stable in r²SCAN or might become so, and the hybrid hasn't tested any other charge. The valence-band top is the perfect cell's highest level, moved by r²SCAN's step from its k-point to the true top, and the gap of 5.4 eV is HSE06's by our DFT code.", "As the Fermi level rises through the gap, the defect's charge goes from +2 to +1, then 0. (+2/+1) lies 3.60 eV above the valence-band top and 1.79 eV below the conduction-band bottom. (+1/0) lies 4.47 eV above the valence-band top and 0.93 eV below the conduction-band bottom. No negative state was found to be stable in the gap.", "Counting from the valence-band top, the study from r²SCAN's energies, in the same gap, has (+2/+1) at 3.48 eV; (+1/0) at 4.45 eV.", "At a charge of +2, its 2 nearest Zr (at first 2.04 Å away) move about 0.3 Å outwards, and its nearest Ca (at first 2.35 Å away) moves about 0.4 Å outwards. At a charge of +1, with one unpaired electron and 63% of the atoms' spin on two Zr, its 2 nearest Zr (at first 2.04 Å away) move about 0.15 Å outwards, and its nearest Ca (at first 2.35 Å away) moves about 0.15 Å outwards. At a charge of 0, its 2 nearest Zr (at first 2.04 Å away) move about 0.05 Å outwards, and its nearest Ca (at first 2.35 Å away) moves by under 0.05 Å on average.", "No run was made at a negative charge, since the search stops where PBEsol shows no level of the defect's own for more electrons, so such a state isn't ruled out.", "HSE06 often makes so wide a gap too narrow, by a few tenths of an eV or, in the widest, by over 2 eV, so levels may lie further from one edge or both than is given, and one just inside the true gap may be missed.", "The remaining notes are on the crystal's structure and ground state.", "Learned potentials relaxed some other structures of this formula and put them higher, and DFT didn't calculate them, so one may still be lower."]}, "run_times": {"this_property": ["Our DFT code, r²SCAN single point (13 atoms, 60 k-points): 6 s on 4 vCPUs (Intel Xeon Platinum 8488C).", "Our DFT code, HSE06 single point with band energies (13 atoms, 30 k-points, bands at 6 k-points): 40 s on 16 vCPUs (AMD EPYC).", "Our DFT code, r²SCAN single point with band energies (13 atoms, 135 k-points, bands at 4 k-points): 13 s on 4 vCPUs (Intel Xeon 6975P-C).", "Our DFT code, r²SCAN DFPT Γ-point phonons, permittivity and Born charges with their ground state (13 atoms, 60 k-points, further k-points of its own for the field's response): 16 s on 16 vCPUs (AMD EPYC).", "pydefect, finite-size charge corrections, 10 runs: 2 to 3 s each on 4 vCPUs, summing to 25 s.", "Its runs, timed or not, include those on the perfect crystal, and the semilocal search for the defect's structures."]}}